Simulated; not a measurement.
{"formula": "Ca2RhN2", "space_group": "I4/mmm", "property": "magnetic ground state among collinear orders", "method": {"name": "r²SCAN", "program": "dft", "known_error": "On metals with no moment on V to Ni or in an f shell in our tests, it told rightly whether a magnet has a net moment or is an antiferromagnet in 4 of 7, gave moments to 7 of 18 that have no magnetic order, and made weak magnets' moments several times too large. Its competing phases and elements may have used one too. Put on one zero, their energies agreed within 0.13 meV per atom in nine of ten, but about one magnetic run in fifty ended in another state."}, "notes": ["The moments are spins alone, and a site's is that within a sphere whose radius is about 0.4 of its atom's shortest bond.", "r²SCAN can give a metal moments that are too large, or that the real one lacks, and can choose the wrong order."], "caution": "Some of these results are doubtful; see the notes after them.", "values": {"magnetic_order": "antiferromagnetic", "kind_of_order_is_decided_in_this_method": true, "net_moment_μB_per_formula_unit": 0.0, "site_moments_μB": {"Rh": [0.43, -0.43], "N": [0.11, -0.11]}, "list_of_orders": [{"order": "the ground state's order (spins opposed in none of the Rh–Rh pairs at 3.58 Å and all at 6.67 Å)", "energy_meV_per_magnetic_atom": -22}, {"order": "spins opposed in all of the Rh–Rh pairs at 3.58 Å and half at 6.67 Å", "energy_meV_per_magnetic_atom": -13.6}, {"order": "spins opposed in half of the Rh–Rh pairs at 3.58 Å and half at 6.67 Å", "energy_meV_per_magnetic_atom": -9.0}, {"order": "parallel spins", "energy_meV_per_magnetic_atom": 0}]}, "structure": {"cell": {"a": 3.581, "c": 12.352}, "sites": [["Ca", "4e", 0, 0, 0.3491], ["Rh", "2a", 0, 0, 0], ["N", "4e", 0, 0, 0.1507]], "relaxed_in": "r²SCAN", "starting_structure": "a calculated one, made by putting other elements into a structure from the Materials Project or the Crystallography Open Database and relaxing it with the learned potential PET-OMat"}, "ground_state": {"method": "r²SCAN", "program": "dft", "energy_above_hull_meV_per_atom": 55}, "notes_on_the_results": {"notes": ["By their coarse meshes of k-points, the list's energies can be several meV off.", "Spins are parallel out to 5.06 Å, and opposed in all of the Rh–Rh pairs at 6.67 Å and in none at 7.16 Å. The spins form alternating (001) layers, 6.2 Å apart.", "This is the lowest state found from nine collinear starts. The list's distances and energies, per Rh, are from rougher runs with fewer k-points, on the structure relaxed from parallel spins. With the two compared states relaxed and with the full k-points, this state lies 23 meV per Rh below parallel spins. The list leaves out the state without moments, which lies at +20.", "The Rh ions lie on a symmetry axis and, by a rough count from the net moment, may have their d level partly filled. Uniform strains that split it led to no clearly lower state, but no run started from a Jahn–Teller distortion that alternates from ion to ion. So r²SCAN could have missed a gap that needs such a distortion, or an order of the orbitals or charges.", "The ground state leaves out spin–orbit coupling, which is strong on Rh, and can change or remove the moments, and with them the order and any gap."]}}